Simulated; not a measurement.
{"formula": "MgAl2S4", "space_group": "R-3m", "property": "Seebeck coefficient against doping and temperature", "of": {"carriers": "holes"}, "method": {"name": "Boltzmann equation at a constant relaxation time, on r²SCAN's bands with spin–orbit coupling and without rVV10", "program": "The DFT code and BoltzTraP2 26.3.1", "known_error": "In our only tests with gaps over 1 eV in r²SCAN, on three oxides and TiCoSb, whose gaps reach 2.2 eV, it fell short of all 14 measured coefficients, typically by a third. Our checks add no k-points between the lines that a note describes, so a value can occasionally be off by several times what they show, above all where many bands cross near an edge, as in a supercell."}, "notes": ["Each mass is that of one parabolic band with as many holes and the same conductivity or Seebeck coefficient.", "While one sign of carrier conducts, the coefficient depends on how the relaxation time changes with energy, and not on its length. The second set of values has scattering in proportion to the density of states, which in doped crystals missed measurements by more, nearly always falling short, and sometimes had the wrong sign.", "Doping only moves the Fermi level in the static crystal's bands, which is crude at 10²¹ per cm³. Phonon drag and polarons are left out, and whether the crystal can be so doped or so heated isn't calculated.", "The remaining notes are on the crystal's structure and ground state.", "The gap in r²SCAN+rVV10 is typically 20 to 30% too narrow, by our tests."], "caution": "Some of these results are doubtful; see the notes after them.", "structure": {"cell": {"a": 3.685, "c": 36.643}, "sites": [["Mg", "3a", 0, 0, 0], ["Al", "6c", 0, 0, 0.2369], ["S", "6c", 0, 0, 0.1224], ["S", "6c", 0, 0, 0.2957]], "relaxed_in": "r²SCAN+rVV10", "starting_structure": "a calculated one from the Materials Project"}, "values": {"net_doping_per_cm3": [1e+18, 1e+19, 1e+20, 1e+21], "seebeck_coefficient_microvolt_per_K": {"300 K": [635, 438, 253, 84], "600 K": [724, 525, 328, 133], "900 K": [762, 564, 366, 169]}, "seebeck_coefficient_with_scattering_by_density_of_states_microvolt_per_K": {"300 K": [580, 384, 208, 81], "600 K": [698, 501, 307, 123], "900 K": [740, 542, 344, 148]}, "seebeck_coefficient_by_axis_microvolt_per_K": {"a": {"300 K": [635, 438, 253, 84], "600 K": [724, 525, 328, 133], "900 K": [762, 564, 366, 169]}, "c": {"300 K": [776, 578, 378, 149], "600 K": [835, 636, 434, 212], "900 K": [858, 659, 459, 244]}}, "conductivity_over_relaxation_time_1e18_per_ohm_m_s": {"300 K": [0.011, 0.11, 1.0, 12], "600 K": [0.011, 0.11, 1.2, 13], "900 K": [0.012, 0.12, 1.2, 13]}, "conductivity_over_relaxation_time_by_axis_1e18_per_ohm_m_s": {"a": {"300 K": [0.016, 0.16, 1.6, 18], "600 K": [0.017, 0.17, 1.7, 19], "900 K": [0.018, 0.18, 1.8, 19]}, "c": {"300 K": [9.9e-06, 0.0001, 0.0012, 0.034], "600 K": [2.9e-05, 0.00029, 0.0031, 0.052], "900 K": [4.9e-05, 0.00049, 0.0051, 0.07]}}, "fermi_level_below_the_valence_band_top_eV": {"300 K": [-0.13, -0.07, 0.0, 0.12], "600 K": [-0.3, -0.19, -0.06, 0.11], "900 K": [-0.5, -0.32, -0.14, 0.09]}, "conductivity_mass_in_electron_masses": {"300 K": [2.6, 2.6, 2.7, 2.3], "600 K": [2.5, 2.5, 2.4, 2.2], "900 K": [2.3, 2.3, 2.3, 2.2]}, "seebeck_mass_in_electron_masses": {"300 K": [3.0, 3.0, 3.2, 2.9], "600 K": [3.0, 3.0, 3.0, 2.6], "900 K": [2.7, 2.7, 2.7, 2.4]}, "highest_power_factor_over_relaxation_time_1e10_W_per_m_K2_s": {"300 K": 11, "600 K": 23, "900 K": 36}, "doping_at_that_power_factor_per_cm3": {"300 K": 5e+20, "600 K": 7e+20, "900 K": 1e+21}, "seebeck_coefficient_at_that_power_factor_microvolt_per_K": {"300 K": 135, "600 K": 159, "900 K": 169}, "gap_of_these_bands_eV": 2.46}, "ground_state": {"method": "r²SCAN+rVV10", "program": "dft", "energy_above_hull_meV_per_atom": 38, "magnetic_order": "none"}, "notes_on_the_results": {"notes": ["The bands have a gap of 2.46 eV, against a gap of 2.49 eV without spin–orbit coupling.", "The sums count the calculated bands' states within 1.2 eV of the band edges, with BoltzTraP2's limit on the Fermi function's argument (fd._FD_XMAX) set to 60. For the second set, our script finds the mean squared velocity at each energy in bins of 0.005 meV, on up to eight randomly shifted k-meshes.", "BoltzTraP2 interpolated the bands from 1,789 k-points that symmetry leaves distinct, and misses further points near the edges by about 1 meV. The crystal's lattice planes lie up to 12.2 Å apart, so each k-point near a band edge was put on a line of 16 across the zone, at right angles to those planes. As a check, the sums were repeated with lines of half as many, and with a Fourier series that is smoother from one line to the next, each time with other random shifts. That changes the given tables of Seebeck coefficients and conductivities by 4% or less, with a coefficient's size taken as at least 86 μV/K and at most 500.", "The values without an axis are for grains of all orientations side by side. It can conduct under 5% as well along c as it does at best, so the coefficient there is of little use.", "The highest power factor is sought among the dopings of 10¹⁷ to 10²¹ per cm³ that give the coefficient the carriers' own sign, and leave the Fermi level within 0.5 eV of the gap. At 900 K it is still rising at one of those limits.", "The remaining notes are on the crystal's structure and ground state.", "The crystal lies 38 meV per atom above another structure of this formula, a measured one (COD 1536643) in space group Pnma."]}, "run_times": {"this_property": ["r²SCAN single point, 2 runs (7 atoms): 4 s (100 k-points) and 5 s (256 k-points) on 4 vCPUs (AMD EPYC).", "r²SCAN single point with band energies, 2 runs (7 atoms, 100 k-points): 4 s (bands at 19 k-points) and 5 s (bands at 59 k-points) on 4 vCPUs (AMD EPYC).", "r²SCAN+SOC single point with band energies, 3 runs (7 atoms, 100 k-points): from 6 s (bands at 30 k-points) to 13 s (bands at 208 k-points) on 16 vCPUs (AMD EPYC), summing to 29 s.", "r²SCAN+SOC single point with band energies, 6 runs (7 atoms, 100 k-points): from 30 s (bands at 244 k-points) to 2.3 min (bands at 245 k-points) on 4 vCPUs, summing to 8.7 min.", "BoltzTraP2, band interpolation and Boltzmann transport, 3 runs (7 atoms, 7 bands): from 23 s (905 irreducible k-points) to 50 s (1,789 irreducible k-points) on 4 vCPUs (AMD EPYC), summing to 2.0 min.", "Together these used 52 vCPU-minutes."]}}